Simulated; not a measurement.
{"formula": "Ti4ZnSbN2", "space_group": "P-6m2", "property": "optical response and colour of a metal", "method": {"name": "r²SCAN", "program": "dft", "known_error": "In our tests on 21 metals, its reflectance near 633 nm missed the measured one by 4 percentage points in the median, but by 19 to 28 in copper, TiN and AuAl₂, and in an earlier test by 38 in VN."}, "notes": ["The spectrum is that of independent particles, without local fields or spin–orbit coupling. The free electrons' damping isn't calculated, but taken as 0.1 eV. The transitions between bands are smeared by 0.1 eV, and their lifetimes, which would smooth peaks and dips, are left out.", "A reflectance is a flat surface's at normal incidence, and the colour is that of its mirror reflection in daylight. They and ε are means over polarisations. The film is free-standing and has that mean ε, and the sunlight is AM1.5G. The sphere is far smaller than the wavelength, and a value for a range is a mean over photon energy.", "The lowest plasmon is taken as the first energy at which ε₁ rises through zero with an ε₂ under 2, or under 5 if that zero is sharp. The strongest peak of energy loss can lie far higher. Over 8 eV ε₁ often grazes zero, so the plasmon can be many eV wide, and another zero could have counted. Its energy hasn't been tested against measurement."], "values": {"unscreened_plasma_energy_of_free_electrons_eV": 3.38, "least_unscreened_plasma_energy_over_polarisations_eV": 1.9, "polarisation_of_plasmon_and_onset": "across c", "lowest_plasmon_eV": 16.1, "interband_onset_eV": null, "reflectance_percent": {"450 nm": 56, "550 nm": 56, "633 nm": 56, "650 nm": 56}, "permittivity_at_633_nm": {"ε1": -1.4, "ε2": 21}, "interband_ε2": {"0.5 eV": 72, "0.75 eV": 50, "1 eV": 47, "1.25 eV": 35, "1.5 eV": 25, "2 eV": 21, "3 eV": 10, "5 eV": 12}, "plasmonic_quality_−ε1/ε2_at_633_nm": 0.07, "colour_CIELAB": {"L*": 80, "a*": -2, "b*": 2, "C*": 3}, "sunlight_absorbed_by_an_opaque_piece_percent": 40, "daylight_through_a_10_nm_film_percent": 21, "width_of_hyperbolic_range_eV": 0.0, "absorption_of_a_small_sphere_in_water_um2_per_um3": {"400 to 700 nm": 17, "700 to 1350 nm": 4.9}, "mean_interband_ε2_from_800_to_2500_nm": 44}, "structure": {"cell": {"a": 3.12, "c": 13.065}, "sites": [["Ti", "2g", 0, 0, 0.332], ["Ti", "2h", "1/3", "2/3", 0.1666], ["Zn", "1a", 0, 0, 0], ["Sb", "1d", "1/3", "2/3", 0.5], ["N", "2i", "2/3", "1/3", 0.2472]], "relaxed_in": "r²SCAN", "starting_structure": "a calculated one from the Open Quantum Materials Database"}, "ground_state": {"method": "r²SCAN", "program": "dft", "energy_above_hull_meV_per_atom": 135, "magnetic_order": "none"}, "notes_on_the_results": {"notes": ["The free electrons' plasma energy is 3.38 eV (3.9 across c and 1.9 along c). The plasmon is given for light polarised across c, where the crystal conducts best. That polarisation's ε₁ first rises through zero at 1.72 eV, but with an ε₂ of 19 that is too damped to count as a plasmon. The lowest zero that is sharp, or has little loss, is the plasmon at 16.10 eV.", "Up to 8 eV, the mean ε₂ of the transitions between bands has a local peak of 12 at 5.2 eV. For light polarised across c, the ε₂ of the transitions between bands is already over 1 at 0.3 eV, the lowest energy that is looked at, so no onset is given. A clear window, in which it stays under 1 just above the plasmon, is looked for only where the plasmon lies under 5 eV.", "At 633 nm, by axis, ε is 1.2 + 21i across c and −6.6 + 22i along c. Depending on the polarisation, it reflects 54% across c and 61% along c, a contrast of 7 points.", "The absorption of a small sphere of it in water has no strong, clear peak between 0.5 and 5 eV, but rises to 40 μm² per μm³ by 5 eV. The sphere's plasmon needs ε₁ near −3.5 and a small ε₂.", "From 0.3 eV, the lowest energy that is looked at, to 1.41 eV, ε₁ is negative for one polarisation and positive for another, and that is the widest of several such stretches. But to count as hyperbolic it has to be larger in size than ε₂ in both, and no such range is 0.05 eV wide. Within that stretch it comes nearest at 0.33 eV, where ε is −91 + 135i across c and 41 + 102i along c."]}, "run_times": {"this_property": ["r²SCAN single point with independent-particle optics (8 atoms, 784 k-points, 99 bands, k·p interpolation between the k-points): 1.8 min on 4 vCPUs (Intel Xeon)."]}}